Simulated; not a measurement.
{"formula": "KTlHgF6", "space_group": "P312", "property": "Bader charges", "method": {"name": "r²SCAN, with Bader's analysis of the density", "program": "our DFT code", "known_error": "In our tests on over 100 crystals, our DFT code's and VASP's mean charges of an element differed by 0.01 e in the median, and by about 0.3 e at most, in perchlorates, where our DFT code's match a calculation with all the electrons."}, "notes": ["A Bader charge is not an oxidation state: in a salt it's usually smaller, and in an alloy it also counts how the atoms share the space.", "Our own script averages the atoms' charges, and gives any maximum of the density on a bond between two like atoms of a non-metal or metalloid to those atoms.", "The values leave out spin–orbit coupling.", "The remaining notes are on the crystal's structure and ground state.", "The gap of a halide in r²SCAN is typically 25 to 35% too narrow, by our tests.", "With spin–orbit coupling a gap in r²SCAN is usually too narrow, so it needn't be nearer the real one than the gap without."], "structure": {"cell": {"a": 6.047, "c": 5.299}, "sites": [["K", "1a", 0, 0, 0], ["Tl", "1d", "1/3", "2/3", 0.5], ["Hg", "1f", "2/3", "1/3", 0.5], ["F", "6l", 0.0167, 0.3723, 0.7168]], "relaxed_in": "r²SCAN", "starting_structure": "a calculated one from the Alexandria database"}, "values": {"mean_charges_e": {"K": 0.92, "Tl": 1.93, "Hg": 1.33, "F": -0.7}, "mean_basin_volumes_Å3": {"K": 20.8, "Tl": 15.4, "Hg": 19.3, "F": 17.7}}, "ground_state": {"method": "r²SCAN", "program": "our DFT code", "energy_above_hull_meV_per_atom": 54, "magnetic_order": "none"}, "notes_on_the_results": {"notes": ["The basins leave out 4% of the cell, where the density is under 0.001 electrons per bohr³."]}, "run_times": {"this_property": ["Our DFT code, r²SCAN single point with Bader charges (9 atoms, 252 k-points): 16 s on 4 vCPUs (Intel Xeon)."]}}